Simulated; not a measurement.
{"formula": "PbTi3O7", "space_group": "P2_1/m", "property": "point defect", "of": {"defect": "interstitial H"}, "method": {"name": "DD-RSH-CAM supercell at one k-point, with the atoms held where r²SCAN left them after a search in PBEsol, and corrected for its size", "program": "Our DFT code for the hybrid's energies, with VASP 6.6.1 for the search and the defect's orbitals, our DFT code for the band gap and the permittivities, and pydefect 0.10.1 for the correction", "known_error": "Hydrogen's levels were 0.13 eV from measured ones on average in eight semiconductors, though in wide gaps it came out deep where a shallow state is also seen. Those checks against measurement, and any on this hybrid's levels in the notes, took its energies from VASP, and weren't repeated with our DFT code's, which are used here."}, "notes": ["Charges from +1 to −1 were calculated, in a supercell of 88 atoms whose images lie 10.1 Å apart. There, at one mean-value k-point, away from Γ, VASP relaxed eleven defect structures with PBEsol, and then, with r²SCAN, the best at each charge that the defect held. A relaxation stops, often at its first step in the second functional, once it is predicted to gain under 4 meV more in the first or 8 meV in the second, and that gain is counted. One that runs out of steps may have up to 50 meV left. The size correction (after Kumagai and Oba) uses a static permittivity of 32 to 65 by axis.", "Only its likeliest places were calculated, so a lower one may have been missed. Only the nearest neighbours are listed, so longer bonds may be left out.", "The remaining notes are on the crystal's structure and ground state.", "The gap in r²SCAN is typically 20 to 30% too narrow, by our tests."], "caution": "Some of these results are doubtful; see the notes after them.", "values": {"host_band_gap_eV": 4.02, "stable_charges": [1, 0, -1], "transition_levels": [{"charges": "+1/0", "above_valence_band_eV": 3.43, "below_conduction_band_eV": 0.59}, {"charges": "0/-1", "above_valence_band_eV": 3.54, "below_conduction_band_eV": 0.48}]}, "structure": {"cell": {"a": 6.608, "b": 3.805, "c": 10.756, "beta": 98.2}, "sites": [["Pb", "2e", 0.0043, 0.25, 0.1503], ["Ti", "2e", 0.2537, 0.25, 0.6553], ["Ti", "2e", 0.5516, 0.25, 0.8986], ["Ti", "2e", 0.6942, 0.25, 0.5653], ["O", "2e", 0.2505, 0.25, 0.8237], ["O", "2e", 0.3556, 0.25, 0.4788], ["O", "2e", 0.4739, 0.25, 0.0732], ["O", "2e", 0.566, 0.25, 0.7143], ["O", "2e", 0.7444, 0.25, 0.383], ["O", "2e", 0.8324, 0.25, 0.9443], ["O", "2e", 0.9552, 0.25, 0.6291]], "relaxed_in": "r²SCAN", "starting_structure": "a calculated one from the Materials Project"}, "ground_state": {"method": "r²SCAN", "program": "our DFT code", "energy_above_hull_meV_per_atom": 0, "magnetic_order": "none"}, "notes_on_the_results": {"notes": ["VASP then ran DD-RSH-CAM on four of the defect's structures and on the perfect cell, with the atoms held. Those are the states that were stable in r²SCAN or might become so, and the hybrid hasn't tested any other charge. The valence-band top is the perfect cell's highest level, moved by r²SCAN's step from its k-point to the true top, and the gap of 4.0 eV is DD-RSH-CAM's by our DFT code. These values leave out spin–orbit coupling, which hardly changes the ground state's gap. DD-RSH-CAM's share of exact exchange falls from 100% at short range to 17% at long range, which is the inverse of the crystal's electronic permittivity, and is half way between at 0.3 Å. Where a band edge is made of d levels whose shell isn't full, DD-RSH-CAM's gap can be far too wide: by 1 to 3 eV in the monoxides from MnO to NiO (Liu et al., 2020, J. Phys.: Condens. Matter 32, 015502). In our tests it is 0.7 eV too wide in TiO₂, whose shell is empty, and in LiCoO₂, whose cobalt has no moment, it is 6.5 eV where HSE06 gives 4.2. Our DFT code then ran each of VASP's DD-RSH-CAM supercells again, with its own PAW files, starting from VASP's spins, and sought no other spin. The hybrid's energies and forces, the potentials for its size corrections and the perfect cell's levels are all our DFT code's. VASP's runs give only the shapes and heights of the defect's orbitals, which decide whether a state counts, and the atoms' shares of the spin.", "As the Fermi level rises through the gap, the defect's charge goes from +1 to 0, then −1. (+1/0) lies 3.43 eV above the valence-band top and 0.59 eV below the conduction-band bottom. (0/−1) lies 3.54 eV above the valence-band top and 0.48 eV below the conduction-band bottom.", "Counting from the valence-band top, the study from r²SCAN's energies, in HSE06's gap of 3.3 eV, has (+1/−1) at 2.97 eV. That puts (+1/−1) 0.34 eV below HSE06's conduction-band bottom.", "At a charge of +1, it has 1 O at 0.98 Å. At a charge of 0, with one unpaired electron and 75% of the atoms' spin on one Ti, it has 1 O at 0.99 Å. At a charge of −1, it has 1 Ti at 1.72 Å.", "At a charge of 0, DD-RSH-CAM leaves a force of 2.1 eV/Å, net of any in the perfect cell, on an atom, so that state might gain up to some tenths of an eV by relaxing.", "The charge 0 is stable by only 0.05 eV, which is within this method's error, so it may not be stable at all. In the study in r²SCAN, the last electron at a charge of −1 is bound hardly more deeply, if at all, than one that traps itself in the perfect crystal, which gains perhaps 0.26 eV with its self-interaction avoided. So it may belong or pass to the host, and that charge may not be stable."]}, "run_times": {"this_property": ["Our DFT code, r²SCAN DFPT permittivity and Born charges with their ground state (22 atoms, 60 k-points, further k-points of its own for the field's response): 40 s on 4 vCPUs (AMD EPYC 9R45).", "Our DFT code, RPA@r²SCAN dielectric matrix at one q-point with its ground state (22 atoms, 2 k-points, 1,117 empty bands, 150 eV screening cutoff): 21 s on 16 vCPUs (AMD EPYC).", "Our DFT code, DD-RSH-CAM single point (22 atoms, 36 k-points): 2.7 min on 16 vCPUs (Intel Xeon).", "Our DFT code, DD-RSH-CAM's screened stand-in single point with band energies (22 atoms, 36 k-points, bands at 5 k-points): 3.0 min on 16 vCPUs (AMD EPYC).", "Our DFT code, r²SCAN single point (22 atoms, 36 k-points): 9 s on 4 vCPUs (AMD EPYC).", "Our DFT code, HSE06 single point with band energies (22 atoms, 36 k-points, bands at 5 k-points): 2.2 min on 16 vCPUs (AMD EPYC).", "Our DFT code, r²SCAN single point with band energies (22 atoms, 80 k-points, bands at 4 k-points): 13 s on 4 vCPUs (AMD EPYC).", "Our DFT code, r²SCAN DFPT Γ-point phonons, permittivity and Born charges with their ground state (22 atoms, 60 k-points, further k-points of its own for the field's response): 64 s on 16 vCPUs (AMD EPYC).", "pydefect, finite-size charge corrections, 22 runs: 1 to 6 s each on 4 vCPUs (AMD EPYC), summing to 69 s.", "Our DFT code, DD-RSH-CAM single point of a supercell, 5 runs (1 k-point): from 5.3 min (89 atoms) to 25 min (89 atoms, spin-polarised) on 4 vCPUs (Intel Xeon), summing to 61 min.", "Its runs, timed or not, include those on the perfect crystal, and the semilocal search for the defect's structures."]}}